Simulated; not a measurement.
{"formula": "Ni2ZnB", "space_group": "C2/m", "property": "relaxed structure and formation energy", "method": {"name": "r²SCAN", "program": "dft", "known_error": "On alloys and other crystals with few anions or none in our tests, it missed measured formation enthalpies by 0.05 eV per atom and volumes by 1.5% on average. Its competing phases and elements may have used one too. Put on one zero, their energies agreed within 0.13 meV per atom in nine of ten, but about one magnetic run in fifty ended in another state."}, "notes": ["A learned potential took the relaxation's first steps, and DFT finished it. No distortion of lower symmetry was looked for, except any that an order of spins or orbitals brings, so the crystal may be unstable against one.", "The hull is built from a list of measured and predicted phases of these elements, in the same method. Most of those were relaxed by a learned potential and then loosely by DFT, which in a few left the potential's cell as it was.", "In our tests the cohesive energies of 22 transition metals missed by 0.4 eV per atom on average, and a compound carries its elements' errors in proportion.", "The states at the Fermi level are averaged over about 0.1 eV.", "A label such as Ni1 counts that element's sites, in the structure's order.", "Our list of phases has no other structure of this formula, so none was compared."], "values": {"formation_energy_eV_per_atom": -0.285, "energy_above_hull_meV_per_atom": 1, "cohesive_energy_eV_per_atom": 4.53, "band_gap_eV": 0.0, "states_at_fermi_level_per_eV_per_atom": 0.34, "unenhanced_sommerfeld_coefficient_mJ_per_K2_per_mol_of_atoms": 0.8, "density_g_per_cm3": 8.15, "volume_Å3_per_atom": 9.87, "magnetic_order": "none", "dimensions_of_bonding": 3, "is_polar": false, "nearest_neighbours_Å": {"B–B": 1.86, "Ni–B": 1.99, "Zn–B": 2.48}, "neighbours": {"Ni1": "4 B (2 at 2.09 and 2 at 2.11 Å), 5 Ni at 2.50 to 2.73 Å and 4 Zn at 2.62 Å", "Ni2": "3 B (2 at 1.99 and 1 at 2.15 Å), 6 Ni at 2.45 to 2.73 Å and 3 Zn at 2.50 Å", "Zn": "1 B at 2.48 Å, 7 Ni (3 at 2.50 and 4 at 2.62 Å) and 5 Zn (1 at 2.52, 2 at 2.67 and 2 at 2.82 Å)", "B": "1 B at 1.86 Å, 7 Ni at 1.99 to 2.15 Å and 1 Zn at 2.48 Å"}, "lowest_mixture_of_other_formulas": [{"formula": "Ni3ZnB2", "space_group": "C2/m", "share_of_atoms": 0.5, "formation_energy_eV_per_atom": -0.29, "structure_is_from": "the Materials Project"}, {"formula": "Ni3Zn2B", "space_group": "C2/m", "share_of_atoms": 0.5, "formation_energy_eV_per_atom": -0.283, "structure_is_from": "OQMD"}], "energy_above_that_mixture_meV_per_atom": 1}, "structure": {"cell": {"a": 9.445, "b": 2.818, "c": 5.938, "beta": 92.86}, "sites": [["Ni", "4i", 0.0396, 0, 0.3021], ["Ni", "4i", 0.2293, 0, 0.6639], ["Zn", "4i", 0.3693, 0, 0.0328], ["B", "4i", 0.4055, 0, 0.4488]], "relaxed_in": "r²SCAN", "before_relaxation": {"source": "a calculated one from the Open Quantum Materials Database", "space_group": "C2/m", "cell": {"a": 9.561, "b": 2.85, "c": 6.026, "beta": 92.98}, "sites": [["Ni", "4i", 0.0395, 0, 0.3029], ["Ni", "4i", 0.229, 0, 0.6635], ["Zn", "4i", 0.3693, 0, 0.0323], ["B", "4i", 0.406, 0, 0.4501]]}}, "notes_on_the_results": {"notes": ["The formation energy is relative to ferromagnetic fcc Ni, hcp Zn and α-rhombohedral B.", "The relaxed crystal is itself among the listed phases, one from OQMD.", "No lower state came from starting with parallel spins."]}, "run_times": {"relaxation_and_ground_state": ["The learned potential PET-OMat, first guess at the structure, which DFT may not use (8 atoms): 9 s on 4 vCPUs (Intel Xeon).", "r²SCAN single point, 4 runs (8 atoms): from 9 s (108 k-points, spin-polarised) to 18 s (432 k-points, spin-polarised, light settings) on 4 vCPUs (AMD EPYC), summing to 49 s.", "r²SCAN single point (8 atoms, 1,152 k-points): 10 s on 16 vCPUs (AMD EPYC).", "r²SCAN relaxation (8 atoms, 540 k-points, 7 steps): 12 s on 16 vCPUs (AMD EPYC).", "r²SCAN single point with band energies (8 atoms, 540 k-points, bands at 733 k-points): 10 s on 16 vCPUs (AMD EPYC).", "Together these used 12 vCPU-minutes."]}}